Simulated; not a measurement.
{"material": "amorphous Hf₀.₉Mg₀.₁O₁.₆₃N₀.₁₈ on 4H-SiC", "family": "amorphous insulators on GaN and silicon carbide", "design": {"channel": "4H-SiC", "host": "Hf", "guest": "Mg", "share": 0.1, "nitrogen": 0.1}, "what": "one periodic stack of amorphous Hf₀.₉Mg₀.₁O₁.₆₃N₀.₁₈ and 4H-SiC(0001), with two interfaces", "formula": "Hf31Mg3C120H24N8O65Si120", "method": "Quenched from the melt with the learned potential PET-MAD, and partly relaxed in r²SCAN with the channel's inner planes held. The barriers use this stack's line-up, HSE06 edges for the channel, and dielectric-dependent PBE0 edges for the vibrating glass. The channel is two mirrored halves, whose backs are capped with hydrogen and face each other across a gap.", "check_against_measurements": {"summary": "Barriers for holes were compared with 18 photoemission values from three groups, mostly of simple oxides on GaN. A change of insulator within one group's values was 0.63 eV off, against 1.03 eV for predicting no change, but among the metal oxides alone it was hardly better than predicting no change. Barriers for electrons failed the same check (1.6 eV off, no better than no change), and oxynitrides, the interface's own dipole and the other properties are unchecked.", "properties": {"barrier for holes": {"bar": "missed, with an error in a change of 0.63 eV, where 0.5 was allowed and predicting no change gives 1.03", "least_change_taken_as_resolved": "0.65 eV"}}, "failed": {"barrier for electrons": "an error in a change of 1.63 eV, against a bar of 0.50 and 1.60 for predicting no change"}}, "known_limit": "Against 12 measured cases on GaN and SiC, ten of this method's conduction edges were within about 0.8 eV, as often high as low. MgO's was about 3 eV too low, and that of an oxide of Al and Ti 1.5 eV too high. So a change in the barrier for electrons between insulators was no better than predicting none.", "caveats": ["By our own rule, a cell is partly crystallised if its cations' strongest Bragg peak is over half a perfect crystal's. Glassy ones have 0.15 to 0.4 of it, and some lie between.", "The hybrid's gaps of these glasses can miss those of real films by about 2 eV either way. Silica's is 9.9 eV against a measured 8.9 (Afanas'ev and Stesmans, 2000), and MgO's barriers on GaN are 2.3 eV for holes and 0.1 for electrons, against a measured 1.2 and 2.8 (Supardan and colleagues, 2019)."], "against_photoemission": "This very pair wasn't compared. In the check's HfO₂ on 4H-SiC, the insulator's conduction edge over the channel's valence edge is 0.23 eV above one group's measured value, and the barrier for holes is 0.57 eV above one group's measured value. Nitrogen moves the valence edge, and this design may miss by another amount.", "quench_ps": 13.8, "partly_crystallised": false, "strongest_bragg_peak_of_the_cations": 0.291, "barriers_ev": {"electrons": 0.78, "holes": 1.538}, "r2scan_gap_at_one_k_point_ev": 3.127, "largest_force_left_ev_angstrom": 0.102, "structure_from_learned_potential": {"lattice_angstrom": [[9.228, 5.328, 0.0], [-9.228, 5.328, 0.0], [0.0, 0.0, 43.826]], "sites_fractional": [["Si", 0.0008, 0.5066, 0.6258], ["Si", 0.1697, 0.8415, 0.6247], ["Si", 0.9975, 0.0019, 0.6245], ["Si", 0.1682, 0.3387, 0.6253], ["Si", 0.3342, 0.6711, 0.6253], ["Si", 0.3343, 0.1711, 0.6249], ["Si", 0.5001, 0.5046, 0.6248], ["Si", 0.6666, 0.8416, 0.6258], ["Si", 0.5021, 0.005, 0.6268], ["Si", 0.6636, 0.3357, 0.6234], ["Si", 0.8339, 0.6732, 0.6266], ["Si", 0.8342, 0.1766, 0.6273], ["C", 0.1675, 0.6716, 0.6115], ["C", 0.3368, 0.0059, 0.611], ["C", 0.1664, 0.1696, 0.6112], ["C", 0.3342, 0.5046, 0.611], ["C", 0.4996, 0.8376, 0.6114], ["C", 0.4987, 0.3378, 0.6103], ["C", 0.6671, 0.6729, 0.6118], ["C", 0.8328, 0.0072, 0.6114], ["C", 0.6671, 0.1701, 0.6111], ["C", 0.8332, 0.5048, 0.6117], ["C", 0.0004, 0.8367, 0.6109], ["C", 0.0012, 0.3397, 0.6116], ["Si", 0.1667, 0.6672, 0.568], ["Si", 0.3343, 0.0011, 0.5679], ["Si", 0.1665, 0.167, 0.5679], ["Si", 0.3334, 0.5008, 0.5678], ["Si", 0.5, 0.8342, 0.5681], ["Si", 0.4995, 0.3339, 0.5674], ["Si", 0.6669, 0.668, 0.5682], ["Si", 0.833, 0.0015, 0.5681], ["Si", 0.6668, 0.1667, 0.568], ["Si", 0.8336, 0.5011, 0.5681], ["Si", 0.9998, 0.8337, 0.5679], ["Si", 0.9998, 0.3342, 0.5682], ["C", 0.1667, 0.5, 0.5536], ["C", 0.3333, 0.8333, 0.5536], ["C", 0.1667, 1.0, 0.5536], ["C", 0.3333, 0.3333, 0.5536], ["C", 0.5, 0.6667, 0.5536], ["C", 0.5, 0.1667, 0.5536], ["C", 0.6667, 0.5, 0.5536], ["C", 0.8333, 0.8333, 0.5536], ["C", 0.6667, 1.0, 0.5536], ["C", 0.8333, 0.3333, 0.5536], ["C", 0.0, 0.6667, 0.5536], ["C", 0.0, 0.1667, 0.5536], ["Si", 0.1667, 0.5, 0.5104], ["Si", 0.3333, 0.8333, 0.5104], ["Si", 0.1667, 1.0, 0.5104], ["Si", 0.3333, 0.3333, 0.5104], ["Si", 0.5, 0.6667, 0.5104], ["Si", 0.5, 0.1667, 0.5104], ["Si", 0.6667, 0.5, 0.5104], ["Si", 0.8333, 0.8333, 0.5104], ["Si", 0.6667, 1.0, 0.5104], ["Si", 0.8333, 0.3333, 0.5104], ["Si", 0.0, 0.6667, 0.5104], ["Si", 0.0, 0.1667, 0.5104], ["C", 0.1667, 0.6667, 0.496], ["C", 0.3333, 0.0, 0.496], ["C", 0.1667, 0.1667, 0.496], ["C", 0.3333, 0.5, 0.496], ["C", 0.5, 0.8333, 0.496], ["C", 0.5, 0.3333, 0.496], ["C", 0.6667, 0.6667, 0.496], ["C", 0.8333, 0.0, 0.496], ["C", 0.6667, 0.1667, 0.496], ["C", 0.8333, 0.5, 0.496], ["C", 0.0, 0.8333, 0.496], ["C", 0.0, 0.3333, 0.496], ["Si", 0.1667, 0.6667, 0.4529], ["Si", 0.3333, 0.0, 0.4529], ["Si", 0.1667, 0.1667, 0.4529], ["Si", 0.3333, 0.5, 0.4529], ["Si", 0.5, 0.8333, 0.4529], ["Si", 0.5, 0.3333, 0.4529], ["Si", 0.6667, 0.6667, 0.4529], ["Si", 0.8333, 0.0, 0.4529], ["Si", 0.6667, 0.1667, 0.4529], ["Si", 0.8333, 0.5, 0.4529], ["Si", 0.0, 0.8333, 0.4529], ["Si", 0.0, 0.3333, 0.4529], ["C", 1.0, 0.5, 0.4387], ["C", 0.1667, 0.8333, 0.4387], ["C", 0.0, 0.0, 0.4387], ["C", 0.1667, 0.3333, 0.4387], ["C", 0.3333, 0.6667, 0.4387], ["C", 0.3333, 0.1667, 0.4387], ["C", 0.5, 0.5, 0.4387], ["C", 0.6667, 0.8333, 0.4387], ["C", 0.5, 1.0, 0.4387], ["C", 0.6667, 0.3333, 0.4387], ["C", 0.8333, 0.6667, 0.4387], ["C", 0.8333, 0.1667, 0.4387], ["Si", 1.0, 0.5, 0.3955], ["Si", 0.1667, 0.8333, 0.3955], ["Si", 0.0, 0.0, 0.3955], ["Si", 0.1667, 0.3333, 0.3955], ["Si", 0.3333, 0.6667, 0.3955], ["Si", 0.3333, 0.1667, 0.3955], ["Si", 0.5, 0.5, 0.3955], ["Si", 0.6667, 0.8333, 0.3955], ["Si", 0.5, 1.0, 0.3955], ["Si", 0.6667, 0.3333, 0.3955], ["Si", 0.8333, 0.6667, 0.3955], ["Si", 0.8333, 0.1667, 0.3955], ["C", 0.1667, 0.6667, 0.3811], ["C", 0.3333, 0.0, 0.3811], ["C", 0.1667, 0.1667, 0.3811], ["C", 0.3333, 0.5, 0.3811], ["C", 0.5, 0.8333, 0.3811], ["C", 0.5, 0.3333, 0.3811], ["C", 0.6667, 0.6667, 0.3811], ["C", 0.8333, 0.0, 0.3811], ["C", 0.6667, 0.1667, 0.3811], ["C", 0.8333, 0.5, 0.3811], ["C", 0.0, 0.8333, 0.3811], ["C", 0.0, 0.3333, 0.3811], ["H", 0.1667, 0.6667, 0.3567], ["H", 0.3333, 0.0, 0.3567], ["H", 0.1667, 0.1667, 0.3567], ["H", 0.3333, 0.5, 0.3567], ["H", 0.5, 0.8333, 0.3567], ["H", 0.5, 0.3333, 0.3567], ["H", 0.6667, 0.6667, 0.3567], ["H", 0.8333, 0.0, 0.3567], ["H", 0.6667, 0.1667, 0.3567], ["H", 0.8333, 0.5, 0.3567], ["H", 0.0, 0.8333, 0.3567], ["H", 0.0, 0.3333, 0.3567], ["Si", 0.9984, 0.4929, 0.0001], ["Si", 0.1637, 0.8291, 0.9981], ["Si", 0.9965, 0.9934, 0.9992], ["Si", 0.1683, 0.331, 0.9987], ["Si", 0.3309, 0.6642, 0.0004], ["Si", 0.336, 0.1663, 0.9982], ["Si", 0.5037, 0.5015, 0.0035], ["Si", 0.665, 0.8298, 0.0003], ["Si", 0.4983, 0.9935, 0.9985], ["Si", 0.6664, 0.3285, 0.0009], ["Si", 0.8318, 0.6596, 1.0], ["Si", 0.8332, 0.1621, 0.9998], ["C", 0.1636, 0.6633, 0.0138], ["C", 0.3325, 0.9976, 0.0124], ["C", 0.1671, 0.1635, 0.0123], ["C", 0.3317, 0.4977, 0.0144], ["C", 0.498, 0.8299, 0.0144], ["C", 0.4995, 0.3297, 0.0147], ["C", 0.671, 0.6675, 0.0153], ["C", 0.8325, 0.9965, 0.0141], ["C", 0.6646, 0.1603, 0.0135], ["C", 0.8333, 0.4952, 0.0145], ["C", 0.9986, 0.8284, 0.0138], ["C", 0.0012, 0.3293, 0.014], ["Si", 0.1659, 0.6663, 0.0572], ["Si", 0.3331, 0.9997, 0.0566], ["Si", 0.1669, 0.1661, 0.0567], ["Si", 0.3323, 0.4995, 0.0576], ["Si", 0.4996, 0.8331, 0.0574], ["Si", 0.4995, 0.3319, 0.0577], ["Si", 0.6683, 0.6676, 0.058], ["Si", 0.8333, 0.9994, 0.0573], ["Si", 0.666, 0.165, 0.0571], ["Si", 0.8337, 0.4995, 0.0576], ["Si", 0.9998, 0.8324, 0.0571], ["Si", 0.0005, 0.3328, 0.0573], ["C", 0.1667, 0.5, 0.0717], ["C", 0.3333, 0.8333, 0.0717], ["C", 0.1667, 1.0, 0.0717], ["C", 0.3333, 0.3333, 0.0717], ["C", 0.5, 0.6667, 0.0717], ["C", 0.5, 0.1667, 0.0717], ["C", 0.6667, 0.5, 0.0717], ["C", 0.8333, 0.8333, 0.0717], ["C", 0.6667, 1.0, 0.0717], ["C", 0.8333, 0.3333, 0.0717], ["C", 0.0, 0.6667, 0.0717], ["C", 0.0, 0.1667, 0.0717], ["Si", 0.1667, 0.5, 0.1149], ["Si", 0.3333, 0.8333, 0.1149], ["Si", 0.1667, 1.0, 0.1149], ["Si", 0.3333, 0.3333, 0.1149], ["Si", 0.5, 0.6667, 0.1149], ["Si", 0.5, 0.1667, 0.1149], ["Si", 0.6667, 0.5, 0.1149], ["Si", 0.8333, 0.8333, 0.1149], ["Si", 0.6667, 1.0, 0.1149], ["Si", 0.8333, 0.3333, 0.1149], ["Si", 0.0, 0.6667, 0.1149], ["Si", 0.0, 0.1667, 0.1149], ["C", 0.1667, 0.6667, 0.1293], ["C", 0.3333, 0.0, 0.1293], ["C", 0.1667, 0.1667, 0.1293], ["C", 0.3333, 0.5, 0.1293], ["C", 0.5, 0.8333, 0.1293], ["C", 0.5, 0.3333, 0.1293], ["C", 0.6667, 0.6667, 0.1293], ["C", 0.8333, 0.0, 0.1293], ["C", 0.6667, 0.1667, 0.1293], ["C", 0.8333, 0.5, 0.1293], ["C", 0.0, 0.8333, 0.1293], ["C", 0.0, 0.3333, 0.1293], ["Si", 0.1667, 0.6667, 0.1724], ["Si", 0.3333, 0.0, 0.1724], ["Si", 0.1667, 0.1667, 0.1724], ["Si", 0.3333, 0.5, 0.1724], ["Si", 0.5, 0.8333, 0.1724], ["Si", 0.5, 0.3333, 0.1724], ["Si", 0.6667, 0.6667, 0.1724], ["Si", 0.8333, 0.0, 0.1724], ["Si", 0.6667, 0.1667, 0.1724], ["Si", 0.8333, 0.5, 0.1724], ["Si", 0.0, 0.8333, 0.1724], ["Si", 0.0, 0.3333, 0.1724], ["C", 1.0, 0.5, 0.1866], ["C", 0.1667, 0.8333, 0.1866], ["C", 0.0, 0.0, 0.1866], ["C", 0.1667, 0.3333, 0.1866], ["C", 0.3333, 0.6667, 0.1866], ["C", 0.3333, 0.1667, 0.1866], ["C", 0.5, 0.5, 0.1866], ["C", 0.6667, 0.8333, 0.1866], ["C", 0.5, 1.0, 0.1866], ["C", 0.6667, 0.3333, 0.1866], ["C", 0.8333, 0.6667, 0.1866], ["C", 0.8333, 0.1667, 0.1866], ["Si", 1.0, 0.5, 0.2298], ["Si", 0.1667, 0.8333, 0.2298], ["Si", 0.0, 0.0, 0.2298], ["Si", 0.1667, 0.3333, 0.2298], ["Si", 0.3333, 0.6667, 0.2298], ["Si", 0.3333, 0.1667, 0.2298], ["Si", 0.5, 0.5, 0.2298], ["Si", 0.6667, 0.8333, 0.2298], ["Si", 0.5, 1.0, 0.2298], ["Si", 0.6667, 0.3333, 0.2298], ["Si", 0.8333, 0.6667, 0.2298], ["Si", 0.8333, 0.1667, 0.2298], ["C", 0.1667, 0.6667, 0.2442], ["C", 0.3333, 0.0, 0.2442], ["C", 0.1667, 0.1667, 0.2442], ["C", 0.3333, 0.5, 0.2442], ["C", 0.5, 0.8333, 0.2442], ["C", 0.5, 0.3333, 0.2442], ["C", 0.6667, 0.6667, 0.2442], ["C", 0.8333, 0.0, 0.2442], ["C", 0.6667, 0.1667, 0.2442], ["C", 0.8333, 0.5, 0.2442], ["C", 0.0, 0.8333, 0.2442], ["C", 0.0, 0.3333, 0.2442], ["H", 0.1667, 0.6667, 0.2686], ["H", 0.3333, 0.0, 0.2686], ["H", 0.1667, 0.1667, 0.2686], ["H", 0.3333, 0.5, 0.2686], ["H", 0.5, 0.8333, 0.2686], ["H", 0.5, 0.3333, 0.2686], ["H", 0.6667, 0.6667, 0.2686], ["H", 0.8333, 0.0, 0.2686], ["H", 0.6667, 0.1667, 0.2686], ["H", 0.8333, 0.5, 0.2686], ["H", 0.0, 0.8333, 0.2686], ["H", 0.0, 0.3333, 0.2686], ["O", 0.05, 0.2797, 0.7295], ["Hf", 0.9644, 0.7599, 0.8162], ["Hf", 0.4976, 0.2991, 0.869], ["O", 0.6724, 0.3319, 0.9638], ["Hf", 0.7295, 0.4338, 0.811], ["O", 0.6664, 0.8534, 0.6637], ["O", 0.5034, 0.6929, 0.8619], ["O", 0.1713, 0.5072, 0.8485], ["N", 0.1084, 0.7382, 0.7808], ["Hf", 0.7696, 0.4598, 0.9296], ["N", 0.1818, 0.8159, 0.7215], ["O", 0.9942, 0.1441, 0.902], ["O", 0.4935, 0.4983, 0.6626], ["O", 0.1209, 0.209, 0.8368], ["Mg", 0.5155, 0.8228, 0.8296], ["Hf", 0.9937, 0.2777, 0.9323], ["O", 0.3073, 0.1214, 0.8475], ["Hf", 0.5023, 0.3466, 0.6936], ["O", 0.421, 0.5806, 0.9168], ["O", 0.1893, 0.2077, 0.7722], ["N", 0.3048, 0.6231, 0.7311], ["Hf", 0.1447, 0.6056, 0.8098], ["O", 0.9209, 0.8244, 0.7331], ["Hf", 0.8987, 0.303, 0.7576], ["O", 0.9689, 0.6281, 0.912], ["O", 0.9996, 0.5171, 0.6641], ["O", 0.6485, 0.8238, 0.9633], ["O", 0.7593, 0.6396, 0.838], ["O", 0.434, 0.1615, 0.7174], ["Hf", 0.3269, 0.507, 0.8753], ["O", 0.1555, 0.973, 0.9077], ["Hf", 0.9163, 0.0687, 0.8212], ["O", 0.9858, 0.9969, 0.6621], ["O", 0.8871, 0.1239, 0.7785], ["O", 0.9672, 0.934, 0.7929], ["O", 0.6896, 0.3234, 0.8559], ["Hf", 0.9964, 0.0391, 0.751], ["O", 0.8063, 0.7824, 0.9055], ["O", 0.3569, 0.7746, 0.8027], ["O", 0.9549, 0.9264, 0.8522], ["O", 0.4869, 0.1257, 0.8971], ["Hf", 0.3151, 0.2964, 0.8104], ["Hf", 0.8206, 0.3814, 0.6914], ["N", 0.9428, 0.5318, 0.8304], ["Hf", 0.3395, 0.9977, 0.9312], ["O", 0.9847, 0.9743, 0.9621], ["Hf", 0.6612, 0.1142, 0.8769], ["Hf", 0.412, 0.3856, 0.934], ["O", 0.5149, 0.5118, 0.9671], ["O", 0.8607, 0.2072, 0.8503], ["O", 0.3864, 0.0177, 0.7776], ["O", 0.2848, 0.2955, 0.8957], ["Hf", 0.9693, 0.8248, 0.9332], ["O", 0.3312, 0.6682, 0.6632], ["Hf", 0.122, 0.0976, 0.8769], ["Hf", 0.6624, 0.0176, 0.6964], ["N", 0.1588, 0.8259, 0.9582], ["Hf", 0.1508, 0.6479, 0.9334], ["O", 0.1799, 0.8506, 0.6619], ["Hf", 0.9752, 0.6764, 0.7457], ["Hf", 0.3241, 0.8146, 0.7527], ["O", 0.6526, 0.3337, 0.661], ["Hf", 0.7272, 0.7695, 0.8646], ["Mg", 0.1736, 0.6804, 0.6865], ["O", 0.4179, 0.4218, 0.8493], ["O", 0.6177, 0.7052, 0.7142], ["O", 0.1323, 0.0868, 0.7133], ["O", 0.4864, 0.9774, 0.9601], ["N", 0.5863, 0.4239, 0.9081], ["O", 0.8256, 0.3125, 0.9064], ["O", 0.167, 0.3357, 0.6625], ["N", 0.8405, 0.0093, 0.7146], ["O", 0.7296, 0.2926, 0.7802], ["Hf", 0.3417, 0.9751, 0.8212], ["O", 0.518, 0.0038, 0.8429], ["O", 0.3424, 0.1747, 0.6627], ["Mg", 0.5535, 0.1474, 0.7512], ["O", 0.8334, 0.6867, 0.6637], ["O", 0.5126, 0.0056, 0.6641], ["O", 0.1729, 0.3313, 0.9602], ["O", 0.3614, 0.4791, 0.7904], ["O", 0.8322, 0.6455, 0.9616], ["Hf", 0.0126, 0.1734, 0.6881], ["N", 0.8379, 0.1932, 0.6672], ["O", 0.3298, 0.812, 0.9124], ["O", 0.3234, 0.6698, 0.9627], ["O", 0.5146, 0.9486, 0.7311], ["O", 0.8233, 0.6054, 0.7818], ["O", 0.377, 0.4123, 0.7175], ["O", 0.1562, 0.8184, 0.8375], ["O", 0.637, 0.9469, 0.9004], ["O", 0.0849, 0.439, 0.7803], ["O", 0.9993, 0.4817, 0.9617], ["Hf", 0.5087, 0.7974, 0.9316], ["O", 0.7209, 0.912, 0.8335], ["Hf", 0.2482, 0.4253, 0.7523], ["Hf", 0.2506, 0.006, 0.6974], ["Hf", 0.8065, 0.8149, 0.6949], ["O", 0.7392, 0.2119, 0.7223], ["O", 0.9544, 0.4875, 0.7284], ["O", 0.351, 0.1771, 0.959], ["O", 0.1159, 0.4681, 0.9045], ["Hf", 0.956, 0.4139, 0.8656], ["Hf", 0.4267, 0.6053, 0.6972], ["O", 0.8443, 0.1661, 0.9627], ["O", 0.6947, 0.449, 0.7122], ["O", 0.5095, 0.3067, 0.8114]]}, "structure_after_r2scan": {"lattice_angstrom": [[9.228, 5.328, 0.0], [-9.228, 5.328, 0.0], [0.0, 0.0, 43.826]], "sites_fractional": [["Si", 1.0, 0.505, 0.6255], ["Si", 0.169, 0.8399, 0.6247], ["Si", 0.997, 0.0001, 0.6244], ["Si", 0.1674, 0.3372, 0.6252], ["Si", 0.3334, 0.6694, 0.6254], ["Si", 0.3337, 0.1696, 0.625], ["Si", 0.4993, 0.5029, 0.6249], ["Si", 0.6662, 0.8398, 0.6256], ["Si", 0.5012, 0.0032, 0.6268], ["Si", 0.6629, 0.3343, 0.6235], ["Si", 0.8332, 0.6713, 0.6263], ["Si", 0.8339, 0.1748, 0.6272], ["C", 0.167, 0.6704, 0.6115], ["C", 0.336, 0.0045, 0.611], ["C", 0.1658, 0.1683, 0.6113], ["C", 0.3335, 0.5032, 0.611], ["C", 0.499, 0.836, 0.6115], ["C", 0.4983, 0.3366, 0.6104], ["C", 0.6664, 0.6712, 0.6118], ["C", 0.8326, 0.0055, 0.6113], ["C", 0.6664, 0.1689, 0.6112], ["C", 0.8323, 0.5032, 0.6116], ["C", 1.0, 0.8353, 0.6109], ["C", 0.0008, 0.3385, 0.6115], ["Si", 0.1667, 0.667, 0.5681], ["Si", 0.3342, 0.0009, 0.568], ["Si", 0.1664, 0.1667, 0.568], ["Si", 0.3333, 0.5006, 0.5679], ["Si", 0.4998, 0.8338, 0.5682], ["Si", 0.4994, 0.3337, 0.5675], ["Si", 0.6666, 0.6676, 0.5683], ["Si", 0.8329, 0.0013, 0.5682], ["Si", 0.6667, 0.1664, 0.5681], ["Si", 0.8334, 0.5007, 0.5681], ["Si", 0.9998, 0.8334, 0.5679], ["Si", 0.9997, 0.3339, 0.5682], ["C", 0.1667, 0.5, 0.5536], ["C", 0.3333, 0.8333, 0.5536], ["C", 0.1667, 1.0, 0.5536], ["C", 0.3333, 0.3333, 0.5536], ["C", 0.5, 0.6667, 0.5536], ["C", 0.5, 0.1667, 0.5536], ["C", 0.6667, 0.5, 0.5536], ["C", 0.8333, 0.8333, 0.5536], ["C", 0.6667, 1.0, 0.5536], ["C", 0.8333, 0.3333, 0.5536], ["C", 0.0, 0.6667, 0.5536], ["C", 0.0, 0.1667, 0.5536], ["Si", 0.1667, 0.5, 0.5104], ["Si", 0.3333, 0.8333, 0.5104], ["Si", 0.1667, 1.0, 0.5104], ["Si", 0.3333, 0.3333, 0.5104], ["Si", 0.5, 0.6667, 0.5104], ["Si", 0.5, 0.1667, 0.5104], ["Si", 0.6667, 0.5, 0.5104], ["Si", 0.8333, 0.8333, 0.5104], ["Si", 0.6667, 1.0, 0.5104], ["Si", 0.8333, 0.3333, 0.5104], ["Si", 0.0, 0.6667, 0.5104], ["Si", 0.0, 0.1667, 0.5104], ["C", 0.1667, 0.6667, 0.496], ["C", 0.3333, 0.0, 0.496], ["C", 0.1667, 0.1667, 0.496], ["C", 0.3333, 0.5, 0.496], ["C", 0.5, 0.8333, 0.496], ["C", 0.5, 0.3333, 0.496], ["C", 0.6667, 0.6667, 0.496], ["C", 0.8333, 0.0, 0.496], ["C", 0.6667, 0.1667, 0.496], ["C", 0.8333, 0.5, 0.496], ["C", 0.0, 0.8333, 0.496], ["C", 0.0, 0.3333, 0.496], ["Si", 0.1667, 0.6667, 0.4529], ["Si", 0.3333, 0.0, 0.4529], ["Si", 0.1667, 0.1667, 0.4529], ["Si", 0.3333, 0.5, 0.4529], ["Si", 0.5, 0.8333, 0.4529], ["Si", 0.5, 0.3333, 0.4529], ["Si", 0.6667, 0.6667, 0.4529], ["Si", 0.8333, 0.0, 0.4529], ["Si", 0.6667, 0.1667, 0.4529], ["Si", 0.8333, 0.5, 0.4529], ["Si", 0.0, 0.8333, 0.4529], ["Si", 0.0, 0.3333, 0.4529], ["C", 1.0, 0.5, 0.4387], ["C", 0.1667, 0.8333, 0.4387], ["C", 0.0, 0.0, 0.4387], ["C", 0.1667, 0.3333, 0.4387], ["C", 0.3333, 0.6667, 0.4387], ["C", 0.3333, 0.1667, 0.4387], ["C", 0.5, 0.5, 0.4387], ["C", 0.6667, 0.8333, 0.4387], ["C", 0.5, 1.0, 0.4387], ["C", 0.6667, 0.3333, 0.4387], ["C", 0.8333, 0.6667, 0.4387], ["C", 0.8333, 0.1667, 0.4387], ["Si", 1.0, 0.5, 0.3955], ["Si", 0.1667, 0.8333, 0.3955], ["Si", 0.0, 0.0, 0.3955], ["Si", 0.1667, 0.3333, 0.3955], ["Si", 0.3333, 0.6667, 0.3955], ["Si", 0.3333, 0.1667, 0.3955], ["Si", 0.5, 0.5, 0.3955], ["Si", 0.6667, 0.8333, 0.3955], ["Si", 0.5, 1.0, 0.3955], ["Si", 0.6667, 0.3333, 0.3955], ["Si", 0.8333, 0.6667, 0.3955], ["Si", 0.8333, 0.1667, 0.3955], ["C", 0.1667, 0.6667, 0.3811], ["C", 0.3333, 0.0, 0.3811], ["C", 0.1667, 0.1667, 0.3811], ["C", 0.3333, 0.5, 0.3811], ["C", 0.5, 0.8333, 0.3811], ["C", 0.5, 0.3333, 0.3811], ["C", 0.6667, 0.6667, 0.3811], ["C", 0.8333, 0.0, 0.3811], ["C", 0.6667, 0.1667, 0.3811], ["C", 0.8333, 0.5, 0.3811], ["C", 0.0, 0.8333, 0.3811], ["C", 0.0, 0.3333, 0.3811], ["H", 0.1667, 0.6667, 0.3567], ["H", 0.3333, 0.0, 0.3567], ["H", 0.1667, 0.1667, 0.3567], ["H", 0.3333, 0.5, 0.3567], ["H", 0.5, 0.8333, 0.3567], ["H", 0.5, 0.3333, 0.3567], ["H", 0.6667, 0.6667, 0.3567], ["H", 0.8333, 0.0, 0.3567], ["H", 0.6667, 0.1667, 0.3567], ["H", 0.8333, 0.5, 0.3567], ["H", 0.0, 0.8333, 0.3567], ["H", 0.0, 0.3333, 0.3567], ["Si", 0.9987, 0.4927, 0.0003], ["Si", 0.1645, 0.8288, 0.998], ["Si", 0.9968, 0.993, 0.9993], ["Si", 0.168, 0.33, 0.999], ["Si", 0.3318, 0.6634, 0.0006], ["Si", 0.3364, 0.1657, 0.9984], ["Si", 0.5035, 0.5007, 0.0032], ["Si", 0.6652, 0.8293, 0.0005], ["Si", 0.4991, 0.9935, 0.9987], ["Si", 0.6668, 0.329, 0.0008], ["Si", 0.8322, 0.6595, 0.0], ["Si", 0.8337, 0.1621, 0.9998], ["C", 0.1644, 0.6628, 0.0139], ["C", 0.3332, 0.9973, 0.0125], ["C", 0.1672, 0.1626, 0.0125], ["C", 0.3322, 0.497, 0.0145], ["C", 0.4985, 0.8297, 0.0146], ["C", 0.4999, 0.3296, 0.0147], ["C", 0.6707, 0.6666, 0.0153], ["C", 0.8328, 0.9963, 0.0142], ["C", 0.6654, 0.1609, 0.0135], ["C", 0.8337, 0.4952, 0.0146], ["C", 0.999, 0.8282, 0.0138], ["C", 0.0012, 0.329, 0.0142], ["Si", 0.1659, 0.6662, 0.0571], ["Si", 0.3331, 0.9996, 0.0566], ["Si", 0.1669, 0.1659, 0.0567], ["Si", 0.3323, 0.4993, 0.0575], ["Si", 0.4996, 0.833, 0.0574], ["Si", 0.4995, 0.3318, 0.0576], ["Si", 0.6682, 0.6674, 0.0579], ["Si", 0.8332, 0.9993, 0.0572], ["Si", 0.6661, 0.1651, 0.057], ["Si", 0.8337, 0.4995, 0.0575], ["Si", 0.9998, 0.8322, 0.057], ["Si", 0.0004, 0.3326, 0.0573], ["C", 0.1667, 0.5, 0.0717], ["C", 0.3333, 0.8333, 0.0717], ["C", 0.1667, 1.0, 0.0717], ["C", 0.3333, 0.3333, 0.0717], ["C", 0.5, 0.6667, 0.0717], ["C", 0.5, 0.1667, 0.0717], ["C", 0.6667, 0.5, 0.0717], ["C", 0.8333, 0.8333, 0.0717], ["C", 0.6667, 1.0, 0.0717], ["C", 0.8333, 0.3333, 0.0717], ["C", 0.0, 0.6667, 0.0717], ["C", 0.0, 0.1667, 0.0717], ["Si", 0.1667, 0.5, 0.1149], ["Si", 0.3333, 0.8333, 0.1149], ["Si", 0.1667, 1.0, 0.1149], ["Si", 0.3333, 0.3333, 0.1149], ["Si", 0.5, 0.6667, 0.1149], ["Si", 0.5, 0.1667, 0.1149], ["Si", 0.6667, 0.5, 0.1149], ["Si", 0.8333, 0.8333, 0.1149], ["Si", 0.6667, 1.0, 0.1149], ["Si", 0.8333, 0.3333, 0.1149], ["Si", 0.0, 0.6667, 0.1149], ["Si", 0.0, 0.1667, 0.1149], ["C", 0.1667, 0.6667, 0.1293], ["C", 0.3333, 0.0, 0.1293], ["C", 0.1667, 0.1667, 0.1293], ["C", 0.3333, 0.5, 0.1293], ["C", 0.5, 0.8333, 0.1293], ["C", 0.5, 0.3333, 0.1293], ["C", 0.6667, 0.6667, 0.1293], ["C", 0.8333, 0.0, 0.1293], ["C", 0.6667, 0.1667, 0.1293], ["C", 0.8333, 0.5, 0.1293], ["C", 0.0, 0.8333, 0.1293], ["C", 0.0, 0.3333, 0.1293], ["Si", 0.1667, 0.6667, 0.1724], ["Si", 0.3333, 0.0, 0.1724], ["Si", 0.1667, 0.1667, 0.1724], ["Si", 0.3333, 0.5, 0.1724], ["Si", 0.5, 0.8333, 0.1724], ["Si", 0.5, 0.3333, 0.1724], ["Si", 0.6667, 0.6667, 0.1724], ["Si", 0.8333, 0.0, 0.1724], ["Si", 0.6667, 0.1667, 0.1724], ["Si", 0.8333, 0.5, 0.1724], ["Si", 0.0, 0.8333, 0.1724], ["Si", 0.0, 0.3333, 0.1724], ["C", 1.0, 0.5, 0.1866], ["C", 0.1667, 0.8333, 0.1866], ["C", 0.0, 0.0, 0.1866], ["C", 0.1667, 0.3333, 0.1866], ["C", 0.3333, 0.6667, 0.1866], ["C", 0.3333, 0.1667, 0.1866], ["C", 0.5, 0.5, 0.1866], ["C", 0.6667, 0.8333, 0.1866], ["C", 0.5, 1.0, 0.1866], ["C", 0.6667, 0.3333, 0.1866], ["C", 0.8333, 0.6667, 0.1866], ["C", 0.8333, 0.1667, 0.1866], ["Si", 1.0, 0.5, 0.2298], ["Si", 0.1667, 0.8333, 0.2298], ["Si", 0.0, 0.0, 0.2298], ["Si", 0.1667, 0.3333, 0.2298], ["Si", 0.3333, 0.6667, 0.2298], ["Si", 0.3333, 0.1667, 0.2298], ["Si", 0.5, 0.5, 0.2298], ["Si", 0.6667, 0.8333, 0.2298], ["Si", 0.5, 1.0, 0.2298], ["Si", 0.6667, 0.3333, 0.2298], ["Si", 0.8333, 0.6667, 0.2298], ["Si", 0.8333, 0.1667, 0.2298], ["C", 0.1667, 0.6667, 0.2442], ["C", 0.3333, 0.0, 0.2442], ["C", 0.1667, 0.1667, 0.2442], ["C", 0.3333, 0.5, 0.2442], ["C", 0.5, 0.8333, 0.2442], ["C", 0.5, 0.3333, 0.2442], ["C", 0.6667, 0.6667, 0.2442], ["C", 0.8333, 0.0, 0.2442], ["C", 0.6667, 0.1667, 0.2442], ["C", 0.8333, 0.5, 0.2442], ["C", 0.0, 0.8333, 0.2442], ["C", 0.0, 0.3333, 0.2442], ["H", 0.1667, 0.6667, 0.2686], ["H", 0.3333, 0.0, 0.2686], ["H", 0.1667, 0.1667, 0.2686], ["H", 0.3333, 0.5, 0.2686], ["H", 0.5, 0.8333, 0.2686], ["H", 0.5, 0.3333, 0.2686], ["H", 0.6667, 0.6667, 0.2686], ["H", 0.8333, 0.0, 0.2686], ["H", 0.6667, 0.1667, 0.2686], ["H", 0.8333, 0.5, 0.2686], ["H", 0.0, 0.8333, 0.2686], ["H", 0.0, 0.3333, 0.2686], ["O", 0.0519, 0.2732, 0.7297], ["Hf", 0.9682, 0.754, 0.8162], ["Hf", 0.5032, 0.2964, 0.8683], ["O", 0.6722, 0.3333, 0.9637], ["Hf", 0.7343, 0.4289, 0.8107], ["O", 0.6668, 0.8515, 0.6636], ["O", 0.5076, 0.6884, 0.8625], ["O", 0.1731, 0.5003, 0.8486], ["N", 0.1086, 0.7279, 0.7802], ["Hf", 0.7758, 0.4598, 0.9297], ["N", 0.1821, 0.8128, 0.7216], ["O", 0.0001, 0.1407, 0.9023], ["O", 0.4923, 0.4955, 0.6627], ["O", 0.1243, 0.2042, 0.8368], ["Mg", 0.52, 0.8171, 0.8297], ["Hf", 0.9958, 0.2734, 0.9323], ["O", 0.3114, 0.1166, 0.8474], ["Hf", 0.5034, 0.3453, 0.6937], ["O", 0.4234, 0.576, 0.9171], ["O", 0.1924, 0.2028, 0.7722], ["N", 0.3049, 0.6187, 0.7319], ["Hf", 0.1488, 0.5993, 0.8095], ["O", 0.9193, 0.8185, 0.733], ["Hf", 0.8987, 0.2956, 0.7571], ["O", 0.9733, 0.63, 0.9124], ["O", 0.9979, 0.5145, 0.6637], ["O", 0.6495, 0.8221, 0.9636], ["O", 0.7649, 0.6347, 0.8385], ["O", 0.4364, 0.1605, 0.7173], ["Hf", 0.3302, 0.5033, 0.8755], ["O", 0.1588, 0.9701, 0.9078], ["Hf", 0.9192, 0.0629, 0.8212], ["O", 0.9857, 0.9939, 0.662], ["O", 0.8893, 0.119, 0.7787], ["O", 0.9706, 0.9286, 0.793], ["O", 0.6955, 0.3195, 0.8558], ["Hf", 0.9973, 0.0331, 0.7509], ["O", 0.8074, 0.7793, 0.906], ["O", 0.3605, 0.7716, 0.8031], ["O", 0.9581, 0.9228, 0.8526], ["O", 0.4898, 0.1238, 0.897], ["Hf", 0.3171, 0.2925, 0.8105], ["Hf", 0.8203, 0.3774, 0.6911], ["N", 0.9472, 0.526, 0.8302], ["Hf", 0.3429, 0.995, 0.9313], ["O", 0.987, 0.9746, 0.9623], ["Hf", 0.664, 0.1103, 0.8772], ["Hf", 0.4191, 0.3817, 0.9337], ["O", 0.5152, 0.51, 0.9669], ["O", 0.8639, 0.2004, 0.8506], ["O", 0.3899, 0.0157, 0.7782], ["O", 0.2901, 0.2909, 0.8961], ["Hf", 0.9727, 0.8254, 0.9334], ["O", 0.3288, 0.6647, 0.6633], ["Hf", 0.1274, 0.0945, 0.8769], ["Hf", 0.6629, 0.0135, 0.6959], ["N", 0.1611, 0.8246, 0.9582], ["Hf", 0.1529, 0.6452, 0.9335], ["O", 0.1794, 0.8478, 0.6619], ["Hf", 0.9743, 0.6701, 0.7452], ["Hf", 0.3247, 0.8104, 0.7527], ["O", 0.6529, 0.3324, 0.6611], ["Hf", 0.7329, 0.7654, 0.8647], ["Mg", 0.1711, 0.6777, 0.6861], ["O", 0.4184, 0.417, 0.8496], ["O", 0.6163, 0.7034, 0.7138], ["O", 0.1327, 0.08, 0.7133], ["O", 0.4876, 0.9776, 0.9606], ["N", 0.5929, 0.4222, 0.9076], ["O", 0.8305, 0.3114, 0.9067], ["O", 0.1653, 0.3329, 0.6625], ["N", 0.8409, 0.0055, 0.7145], ["O", 0.7316, 0.2863, 0.7801], ["Hf", 0.3474, 0.9701, 0.8216], ["O", 0.5222, 0.9978, 0.8436], ["O", 0.3421, 0.1731, 0.6627], ["Mg", 0.5544, 0.1427, 0.7508], ["O", 0.8323, 0.6824, 0.6635], ["O", 0.5102, 0.0032, 0.6642], ["O", 0.1706, 0.3295, 0.9607], ["O", 0.3574, 0.4747, 0.7913], ["O", 0.8354, 0.6467, 0.9619], ["Hf", 0.0143, 0.1697, 0.688], ["N", 0.838, 0.1896, 0.6672], ["O", 0.3329, 0.8097, 0.9128], ["O", 0.3254, 0.6682, 0.9629], ["O", 0.5143, 0.9455, 0.7309], ["O", 0.8258, 0.6003, 0.7819], ["O", 0.3778, 0.41, 0.7178], ["O", 0.1597, 0.8123, 0.8371], ["O", 0.6393, 0.9455, 0.9013], ["O", 0.083, 0.4323, 0.7799], ["O", 0.9998, 0.4827, 0.962], ["Hf", 0.5105, 0.7911, 0.9316], ["O", 0.7245, 0.9069, 0.8336], ["Hf", 0.2484, 0.4202, 0.7526], ["Hf", 0.2543, 0.0035, 0.6972], ["Hf", 0.8063, 0.8104, 0.6948], ["O", 0.7391, 0.2079, 0.722], ["O", 0.9554, 0.4822, 0.7278], ["O", 0.3529, 0.1751, 0.9593], ["O", 0.1196, 0.4654, 0.9049], ["Hf", 0.9591, 0.4079, 0.8654], ["Hf", 0.4246, 0.6015, 0.6972], ["O", 0.8457, 0.1664, 0.9628], ["O", 0.6956, 0.4469, 0.7126], ["O", 0.5149, 0.3079, 0.8126]]}, "definitions": "The barrier for holes is the channel's valence edge less the insulator's, and that for electrons is the insulator's conduction edge less the channel's. By our own rule, the glass's valence edge passes over one filled level for every 20 anions, which in oxides usually puts it 0.2 to 0.7 eV under the highest, and with nitrogen can put it further. Its conduction edge passes over up to as many empty levels that are spread over fewer than ten atoms.", "run_times": ["r²SCAN and HSE06 on the channel's crystal (8 atoms): 8 s on 16 vCPUs (Intel Xeon).", "melt, quench and vibrations of the glass with PET-MAD, 6 runs (104 atoms): 2,683 to 4,597 s each on 4 vCPUs (AMD EPYC).", "r²SCAN relaxation of the glass in the DFT code, 6 runs (104 atoms): 285 to 1,896 s each on 16 vCPUs (Intel Xeon).", "levels of the glass in the DFT code, once with HSE06 and twice with dielectric-dependent PBE0, 6 runs (104 atoms): 720 to 945 s each on 16 vCPUs (Intel Xeon).", "melt and quench of the insulator on the channel with PET-MAD, 10 runs (275 atoms): 876 to 2,430 s each on 16 vCPUs (AMD EPYC, Intel Xeon).", "r²SCAN relaxation of the stack in the DFT code, 10 runs (371 atoms): 260 to 556 s each on 16 vCPUs (Intel Xeon)."]}